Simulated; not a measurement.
{"material": "amorphous Si₁O₀.₄₄N₁.₀₄ on 3C-SiC", "family": "amorphous insulators on silicon, germanium and other cubic channels", "design": {"channel": "3C-SiC", "host": "Si", "guest": null, "share": 0.5, "nitrogen": 0.7}, "what": "one periodic stack of amorphous Si₁O₀.₄₄N₁.₀₄ and 3C-SiC(001), with two interfaces", "formula": "C60N56O24Si114", "method": "A stack is periodic, with two abrupt interfaces on 3C-SiC(001), and has no native oxide, interlayer, hydrogen or fixed charge. Both of the channel's faces end in Si. The insulator has just enough extra anions to take the electrons of the faces' cut bonds. The insulator was melted and quenched between the faces by the learned potential PET-MAD, with every mass set to 25 u, under restraints that keep the channel whole, its back bonds free of anions, the anions apart and the film unpolarised. Then r²SCAN relaxed it for up to about eight steps at one k-point, with the channel's inner planes held, and lined up the two sides by the potentials at their atoms. The insulator's edges are medians over 5 cells of the glass alone, which PET-MAD quenched and r²SCAN relaxed. They are from PBE0 with 1/ε∞ of exact exchange, in one snapshot of PET-MAD's zero-point and 300 K vibrations. The channel's edges are HSE06's at r²SCAN's lattice, with the valence edge raised as spin–orbit coupling raises r²SCAN's. The code is our DFT code, but for the channel's lattice and spin–orbit shift and the glass's ε∞, which are VASP's.", "check_against_measurements": {"summary": "This method failed its check, against internal photoemission from one group on 12 channels and photoemission from seven groups on silicon. Between channels, a change in the insulator's conduction edge over the channel's valence edge was 0.68 eV off (root mean square), where 0.5 was allowed and predicting no change gives 0.70. A change of insulator was 0.69 eV off for electrons, against 0.64, and 0.87 for holes, against 0.92. Without silica, both were about twice as far off as predicting no change. Against internal photoemission, the conduction edges of insulators other than silica lay 0.5 eV too low on silicon, on average, and 0.5 eV too high on germanium. Barriers for holes were 0.7 eV too high on average, and Al₂O₃'s and HfO₂'s on silicon 0.9 to 2.3 eV too high. Nine of the alloy channels weren't compared, SiGe among them. The channel's gap, which the barrier for electrons subtracts, is unchecked, as are the density, the permittivity and the bonds.", "properties": {}}, "caveats": ["The potential feels no long-range field, and it sets where the ions near the interface end up, and so the interface's dipole. Melting eight pairs again in r²SCAN moved their mean barriers by up to 0.7 eV, and the standard errors leave that out.", "A stack has a gap if r²SCAN gives it over 0.3 eV at its one k-point. The others are averaged in, and the mean is unsound if they are the majority.", "By our own rule, a cell is partly crystallised if its cations' strongest Bragg peak is over half a perfect crystal's. Glassy ones have 0.15 to 0.4 of it, and some lie between.", "The hybrid's gaps of these glasses can miss those of real films by about 2 eV either way. Silica's is 9.9 eV against a measured 8.9 (Afanas'ev and Stesmans, 2000)."], "this_stack": {"electron_barrier_ev": 2.574, "hole_barrier_ev": 0.993, "r2scan_gap_at_one_k_point_ev": 1.627}, "mean_of_all_stacks": {"electron_barrier_ev": 3.211, "hole_barrier_ev": 0.356, "percent_with_a_gap": 80.0}, "partly_crystallised": false, "strongest_bragg_peak_of_the_cations": 0.228, "mean_atom_of_the_channel_faces": {"bonds_to_insulator_anions": 2.0, "bonds_to_insulator_cations": 0.0, "bonds_along_the_face": 0.0, "share_with_under_four_bonds": 0.0}, "largest_force_left_ev_angstrom": 0.124, "quench_ps": 13.8, "structure_from_learned_potential": {"lattice_angstrom": [[8.708, 4.354, 0.0], [-4.354, 8.708, 0.0], [0.0, 0.0, 31.837]], "sites_fractional": [["Si", 0.0024, 0.9997, 0.4074], ["Si", 0.2981, 0.0966, 0.4064], ["Si", 0.2037, 0.3982, 0.4099], ["Si", 0.5044, 0.5016, 0.4117], ["Si", 0.4081, 0.8028, 0.4142], ["Si", 0.7024, 0.8999, 0.4089], ["Si", 0.5972, 0.1972, 0.4148], ["Si", 0.9045, 0.3004, 0.4097], ["Si", 0.8006, 0.5974, 0.4156], ["Si", 0.0979, 0.6995, 0.4137], ["C", 0.2527, 0.2503, 0.3746], ["C", 0.3539, 0.9449, 0.376], ["C", 0.4537, 0.6524, 0.3785], ["C", 0.5523, 0.3482, 0.3788], ["C", 0.6453, 0.051, 0.3769], ["C", 0.7514, 0.7455, 0.3778], ["C", 0.8505, 0.4525, 0.378], ["C", 0.9522, 0.1511, 0.3746], ["C", 0.0503, 0.845, 0.3767], ["C", 0.1506, 0.5524, 0.378], ["Si", 0.101, 0.2008, 0.341], ["Si", 0.2009, 0.897, 0.3421], ["Si", 0.3012, 0.6018, 0.343], ["Si", 0.4032, 0.3004, 0.3421], ["Si", 0.5002, 0.9997, 0.3417], ["Si", 0.6014, 0.6998, 0.3425], ["Si", 0.7013, 0.3997, 0.343], ["Si", 0.7987, 0.1008, 0.3422], ["Si", 0.8997, 0.7975, 0.3423], ["Si", 0.0003, 0.5014, 0.3427], ["C", 0.15, 0.05, 0.3077], ["C", 0.45, 0.15, 0.3077], ["C", 0.35, 0.45, 0.3077], ["C", 0.65, 0.55, 0.3077], ["C", 0.55, 0.85, 0.3077], ["C", 0.85, 0.95, 0.3077], ["C", 0.75, 0.25, 0.3077], ["C", 0.05, 0.35, 0.3077], ["C", 0.95, 0.65, 0.3077], ["C", 0.25, 0.75, 0.3077], ["Si", 0.0, 0.0, 0.2735], ["Si", 0.3, 0.1, 0.2735], ["Si", 0.2, 0.4, 0.2735], ["Si", 0.5, 0.5, 0.2735], ["Si", 0.4, 0.8, 0.2735], ["Si", 0.7, 0.9, 0.2735], ["Si", 0.6, 0.2, 0.2735], ["Si", 0.9, 0.3, 0.2735], ["Si", 0.8, 0.6, 0.2735], ["Si", 0.1, 0.7, 0.2735], ["C", 0.25, 0.25, 0.2393], ["C", 0.35, 0.95, 0.2393], ["C", 0.45, 0.65, 0.2393], ["C", 0.55, 0.35, 0.2393], ["C", 0.65, 0.05, 0.2393], ["C", 0.75, 0.75, 0.2393], ["C", 0.85, 0.45, 0.2393], ["C", 0.95, 0.15, 0.2393], ["C", 0.05, 0.85, 0.2393], ["C", 0.15, 0.55, 0.2393], ["Si", 0.1, 0.2, 0.2051], ["Si", 0.2, 0.9, 0.2051], ["Si", 0.3, 0.6, 0.2051], ["Si", 0.4, 0.3, 0.2051], ["Si", 0.5, 1.0, 0.2051], ["Si", 0.6, 0.7, 0.2051], ["Si", 0.7, 0.4, 0.2051], ["Si", 0.8, 0.1, 0.2051], ["Si", 0.9, 0.8, 0.2051], ["Si", 1.0, 0.5, 0.2051], ["C", 0.15, 0.05, 0.171], ["C", 0.45, 0.15, 0.171], ["C", 0.35, 0.45, 0.171], ["C", 0.65, 0.55, 0.171], ["C", 0.55, 0.85, 0.171], ["C", 0.85, 0.95, 0.171], ["C", 0.75, 0.25, 0.171], ["C", 0.05, 0.35, 0.171], ["C", 0.95, 0.65, 0.171], ["C", 0.25, 0.75, 0.171], ["Si", 0.0, 0.0, 0.1368], ["Si", 0.3, 0.1, 0.1368], ["Si", 0.2, 0.4, 0.1368], ["Si", 0.5, 0.5, 0.1368], ["Si", 0.4, 0.8, 0.1368], ["Si", 0.7, 0.9, 0.1368], ["Si", 0.6, 0.2, 0.1368], ["Si", 0.9, 0.3, 0.1368], ["Si", 0.8, 0.6, 0.1368], ["Si", 0.1, 0.7, 0.1368], ["C", 0.25, 0.25, 0.1026], ["C", 0.35, 0.95, 0.1026], ["C", 0.45, 0.65, 0.1026], ["C", 0.55, 0.35, 0.1026], ["C", 0.65, 0.05, 0.1026], ["C", 0.75, 0.75, 0.1026], ["C", 0.85, 0.45, 0.1026], ["C", 0.95, 0.15, 0.1026], ["C", 0.05, 0.85, 0.1026], ["C", 0.15, 0.55, 0.1026], ["Si", 0.0981, 0.1985, 0.0695], ["Si", 0.1976, 0.8984, 0.0672], ["Si", 0.2997, 0.5973, 0.0692], ["Si", 0.4001, 0.2976, 0.0692], ["Si", 0.4998, 0.9989, 0.0691], ["Si", 0.5999, 0.7022, 0.0685], ["Si", 0.6992, 0.4031, 0.0687], ["Si", 0.7986, 0.1023, 0.0689], ["Si", 0.9015, 0.8019, 0.0666], ["Si", 0.0002, 0.5005, 0.0681], ["C", 0.1463, 0.0537, 0.0334], ["C", 0.4466, 0.1462, 0.0349], ["C", 0.3484, 0.4461, 0.0351], ["C", 0.6513, 0.5544, 0.0336], ["C", 0.5492, 0.8519, 0.034], ["C", 0.8488, 0.9565, 0.0336], ["C", 0.7444, 0.253, 0.0349], ["C", 0.0456, 0.3459, 0.0359], ["C", 0.9522, 0.6498, 0.03], ["C", 0.2497, 0.7425, 0.0337], ["Si", 0.9916, 0.0236, 0.9989], ["Si", 0.2998, 0.0947, 0.9997], ["Si", 0.1988, 0.3792, 0.0024], ["Si", 0.496, 0.5057, 0.003], ["Si", 0.3998, 0.799, 0.0003], ["Si", 0.697, 0.9056, 0.0003], ["Si", 0.5945, 0.1958, 0.0022], ["Si", 0.8927, 0.3085, 0.0013], ["Si", 0.7968, 0.6059, 0.9962], ["Si", 0.1175, 0.6661, 0.9973], ["N", 0.3495, 0.1008, 0.6782], ["N", 0.653, 0.5427, 0.4449], ["Si", 0.563, 0.2698, 0.8599], ["O", 0.4083, 0.0523, 0.7583], ["N", 0.8499, 0.9601, 0.4353], ["Si", 0.6259, 0.8806, 0.4944], ["Si", 0.1323, 0.9432, 0.6065], ["O", 0.9239, 0.5773, 0.6576], ["N", 0.9841, 0.1327, 0.4895], ["N", 0.1922, 0.5086, 0.7262], ["Si", 0.2918, 0.4936, 0.6295], ["N", 0.5493, 0.3254, 0.4951], ["O", 0.4564, 0.732, 0.8882], ["N", 0.3442, 0.4859, 0.9191], ["Si", 0.8469, 0.3815, 0.5521], ["Si", 0.3265, 0.8966, 0.774], ["Si", 0.0357, 0.8832, 0.7346], ["Si", 0.4149, 0.6894, 0.5389], ["O", 0.5352, 0.9816, 0.8962], ["N", 0.0569, 0.3451, 0.4365], ["N", 0.2526, 0.7588, 0.4424], ["N", 0.8217, 0.441, 0.9689], ["N", 0.7277, 0.3557, 0.6494], ["O", 0.8007, 0.9754, 0.91], ["N", 0.3841, 0.7606, 0.7427], ["O", 0.1939, 0.5258, 0.5891], ["Si", 0.1783, 0.5487, 0.9227], ["N", 0.0938, 0.7628, 0.6997], ["Si", 0.9205, 0.7296, 0.4959], ["N", 0.0499, 0.0268, 0.5703], ["O", 0.7984, 0.1005, 0.639], ["N", 0.4952, 0.8458, 0.5305], ["Si", 0.2059, 0.825, 0.4898], ["N", 0.4509, 0.1248, 0.5372], ["Si", 0.6855, 0.3861, 0.9361], ["O", 0.1529, 0.0467, 0.4294], ["Si", 0.0648, 0.2954, 0.4886], ["N", 0.0257, 0.9131, 0.9581], ["O", 0.7588, 0.776, 0.5026], ["Si", 0.6088, 0.1893, 0.5261], ["N", 0.4601, 0.5525, 0.511], ["Si", 0.6902, 0.7804, 0.6649], ["N", 0.7633, 0.2356, 0.4397], ["Si", 0.7908, 0.8921, 0.7485], ["Si", 0.4617, 0.7126, 0.6366], ["Si", 0.3808, 0.3198, 0.9333], ["N", 0.4595, 0.6544, 0.9734], ["O", 0.6037, 0.6224, 0.7826], ["N", 0.9696, 0.3874, 0.5186], ["N", 0.6385, 0.9087, 0.7741], ["O", 0.423, 0.2377, 0.8922], ["Si", 0.3895, 0.2525, 0.6479], ["N", 0.0784, 0.5225, 0.8828], ["O", 0.0656, 0.0066, 0.6516], ["Si", 0.4381, 0.0059, 0.6407], ["Si", 0.382, 0.971, 0.5497], ["N", 0.2458, 0.9253, 0.8897], ["O", 0.9756, 0.6551, 0.5402], ["N", 0.9458, 0.6531, 0.4458], ["N", 0.4295, 0.1372, 0.4422], ["Si", 0.2725, 0.0958, 0.7266], ["N", 0.5536, 0.4281, 0.8414], ["N", 0.5373, 0.8658, 0.6517], ["O", 0.7314, 0.501, 0.5355], ["O", 0.9883, 0.3382, 0.6841], ["Si", 0.4742, 0.6082, 0.9203], ["Si", 0.877, 0.8472, 0.9322], ["Si", 0.9, 0.415, 0.6481], ["Si", 0.4054, 0.8926, 0.8754], ["N", 0.7196, 0.2485, 0.5654], ["N", 0.4125, 0.908, 0.8206], ["N", 0.6435, 0.0549, 0.9723], ["N", 0.5631, 0.8528, 0.4431], ["O", 0.9162, 0.7359, 0.8978], ["N", 0.2559, 0.9919, 0.5079], ["Si", 0.6064, 0.4672, 0.6397], ["Si", 0.2446, 0.6581, 0.7093], ["N", 0.5988, 0.149, 0.8255], ["N", 0.8194, 0.5668, 0.8358], ["N", 0.1319, 0.5065, 0.9738], ["N", 0.6892, 0.0494, 0.5008], ["N", 0.5389, 0.3476, 0.9707], ["Si", 0.1184, 0.6625, 0.5673], ["Si", 0.5343, 0.025, 0.8003], ["O", 0.9217, 0.4016, 0.5985], ["N", 0.0365, 0.8596, 0.4938], ["N", 0.8967, 0.99, 0.7167], ["N", 0.3533, 0.4501, 0.438], ["Si", 0.1939, 0.8917, 0.9364], ["N", 0.0931, 0.7662, 0.6109], ["Si", 0.9377, 0.5993, 0.8693], ["N", 0.2436, 0.7251, 0.5335], ["Si", 0.9957, 0.7273, 0.6541], ["O", 0.4428, 0.6664, 0.5888], ["N", 0.5257, 0.1523, 0.6269], ["N", 0.4541, 0.4104, 0.626], ["Si", 0.6642, 0.531, 0.8218], ["N", 0.2492, 0.2876, 0.4993], ["N", 0.1798, 0.9642, 0.7527], ["Si", 0.6925, 0.2068, 0.6169], ["Si", 0.1484, 0.3665, 0.7021], ["O", 0.6265, 0.5328, 0.9186], ["N", 0.6169, 0.6298, 0.6507], ["O", 0.1843, 0.2326, 0.7319], ["Si", 0.35, 0.1423, 0.4918], ["O", 0.1786, 0.7176, 0.9465], ["N", 0.2399, 0.3449, 0.6549], ["O", 0.9419, 0.1697, 0.9766], ["O", 0.6959, 0.7663, 0.718], ["Si", 0.8244, 0.0973, 0.469], ["Si", 0.9014, 0.9984, 0.6623], ["Si", 0.3818, 0.4052, 0.4892], ["O", 0.9256, 0.8229, 0.7712], ["Si", 0.623, 0.4882, 0.4969], ["N", 0.3235, 0.9384, 0.9741], ["Si", 0.5596, 0.7542, 0.7563], ["Si", 0.6623, 0.0661, 0.9174], ["N", 0.267, 0.2469, 0.9699], ["Si", 0.0601, 0.0126, 0.52], ["N", 0.3196, 0.9564, 0.6016], ["N", 0.3246, 0.6402, 0.6605], ["N", 0.8478, 0.8314, 0.6508], ["N", 0.7668, 0.7689, 0.9699], ["N", 0.6832, 0.2426, 0.9047]]}, "structure_after_r2scan": {"lattice_angstrom": [[8.708, 4.354, 0.0], [-4.354, 8.708, 0.0], [0.0, 0.0, 31.837]], "sites_fractional": [["Si", 0.0029, 0.9999, 0.407], ["Si", 0.2994, 0.0969, 0.4056], ["Si", 0.2039, 0.3986, 0.4094], ["Si", 0.5045, 0.5018, 0.4112], ["Si", 0.4089, 0.8031, 0.4135], ["Si", 0.7026, 0.9, 0.4082], ["Si", 0.5976, 0.1977, 0.4142], ["Si", 0.9055, 0.3008, 0.4091], ["Si", 0.8009, 0.5976, 0.4148], ["Si", 0.098, 0.7001, 0.4131], ["C", 0.253, 0.2509, 0.3743], ["C", 0.3546, 0.945, 0.3756], ["C", 0.4538, 0.6526, 0.3779], ["C", 0.5525, 0.3486, 0.3783], ["C", 0.6456, 0.0514, 0.3765], ["C", 0.7516, 0.7456, 0.3773], ["C", 0.8508, 0.4527, 0.3775], ["C", 0.9528, 0.1514, 0.3744], ["C", 0.0506, 0.8453, 0.3763], ["C", 0.1509, 0.5526, 0.3776], ["Si", 0.1015, 0.2009, 0.3411], ["Si", 0.2013, 0.8974, 0.3421], ["Si", 0.3014, 0.6019, 0.343], ["Si", 0.4032, 0.3005, 0.342], ["Si", 0.5007, 0.9997, 0.3416], ["Si", 0.6016, 0.7001, 0.3424], ["Si", 0.7015, 0.3999, 0.343], ["Si", 0.7991, 0.1011, 0.3422], ["Si", 0.9, 0.7977, 0.3423], ["Si", 0.0007, 0.5014, 0.3427], ["C", 0.15, 0.05, 0.3077], ["C", 0.45, 0.15, 0.3077], ["C", 0.35, 0.45, 0.3077], ["C", 0.65, 0.55, 0.3077], ["C", 0.55, 0.85, 0.3077], ["C", 0.85, 0.95, 0.3077], ["C", 0.75, 0.25, 0.3077], ["C", 0.05, 0.35, 0.3077], ["C", 0.95, 0.65, 0.3077], ["C", 0.25, 0.75, 0.3077], ["Si", 0.0, 0.0, 0.2735], ["Si", 0.3, 0.1, 0.2735], ["Si", 0.2, 0.4, 0.2735], ["Si", 0.5, 0.5, 0.2735], ["Si", 0.4, 0.8, 0.2735], ["Si", 0.7, 0.9, 0.2735], ["Si", 0.6, 0.2, 0.2735], ["Si", 0.9, 0.3, 0.2735], ["Si", 0.8, 0.6, 0.2735], ["Si", 0.1, 0.7, 0.2735], ["C", 0.25, 0.25, 0.2393], ["C", 0.35, 0.95, 0.2393], ["C", 0.45, 0.65, 0.2393], ["C", 0.55, 0.35, 0.2393], ["C", 0.65, 0.05, 0.2393], ["C", 0.75, 0.75, 0.2393], ["C", 0.85, 0.45, 0.2393], ["C", 0.95, 0.15, 0.2393], ["C", 0.05, 0.85, 0.2393], ["C", 0.15, 0.55, 0.2393], ["Si", 0.1, 0.2, 0.2051], ["Si", 0.2, 0.9, 0.2051], ["Si", 0.3, 0.6, 0.2051], ["Si", 0.4, 0.3, 0.2051], ["Si", 0.5, 1.0, 0.2051], ["Si", 0.6, 0.7, 0.2051], ["Si", 0.7, 0.4, 0.2051], ["Si", 0.8, 0.1, 0.2051], ["Si", 0.9, 0.8, 0.2051], ["Si", 1.0, 0.5, 0.2051], ["C", 0.15, 0.05, 0.171], ["C", 0.45, 0.15, 0.171], ["C", 0.35, 0.45, 0.171], ["C", 0.65, 0.55, 0.171], ["C", 0.55, 0.85, 0.171], ["C", 0.85, 0.95, 0.171], ["C", 0.75, 0.25, 0.171], ["C", 0.05, 0.35, 0.171], ["C", 0.95, 0.65, 0.171], ["C", 0.25, 0.75, 0.171], ["Si", 0.0, 0.0, 0.1368], ["Si", 0.3, 0.1, 0.1368], ["Si", 0.2, 0.4, 0.1368], ["Si", 0.5, 0.5, 0.1368], ["Si", 0.4, 0.8, 0.1368], ["Si", 0.7, 0.9, 0.1368], ["Si", 0.6, 0.2, 0.1368], ["Si", 0.9, 0.3, 0.1368], ["Si", 0.8, 0.6, 0.1368], ["Si", 0.1, 0.7, 0.1368], ["C", 0.25, 0.25, 0.1026], ["C", 0.35, 0.95, 0.1026], ["C", 0.45, 0.65, 0.1026], ["C", 0.55, 0.35, 0.1026], ["C", 0.65, 0.05, 0.1026], ["C", 0.75, 0.75, 0.1026], ["C", 0.85, 0.45, 0.1026], ["C", 0.95, 0.15, 0.1026], ["C", 0.05, 0.85, 0.1026], ["C", 0.15, 0.55, 0.1026], ["Si", 0.0978, 0.1985, 0.0692], ["Si", 0.1977, 0.8985, 0.067], ["Si", 0.2995, 0.5976, 0.0689], ["Si", 0.3999, 0.298, 0.0689], ["Si", 0.4998, 0.9993, 0.0688], ["Si", 0.5996, 0.7023, 0.0682], ["Si", 0.6992, 0.4031, 0.0684], ["Si", 0.7988, 0.1024, 0.0686], ["Si", 0.901, 0.802, 0.0665], ["Si", 0.0007, 0.5005, 0.0679], ["C", 0.1462, 0.0536, 0.0331], ["C", 0.4465, 0.1467, 0.0346], ["C", 0.3482, 0.4465, 0.0348], ["C", 0.651, 0.5544, 0.0333], ["C", 0.549, 0.8521, 0.0337], ["C", 0.8487, 0.9564, 0.0332], ["C", 0.7445, 0.2531, 0.0346], ["C", 0.046, 0.346, 0.0356], ["C", 0.9522, 0.6497, 0.03], ["C", 0.2493, 0.7428, 0.0332], ["Si", 0.9919, 0.0232, 0.9985], ["Si", 0.2995, 0.0951, 0.9992], ["Si", 0.1984, 0.3801, 0.0019], ["Si", 0.4959, 0.5062, 0.0025], ["Si", 0.3993, 0.7995, 0.9999], ["Si", 0.6969, 0.9058, 0.9997], ["Si", 0.5946, 0.1958, 0.002], ["Si", 0.8931, 0.3079, 0.0008], ["Si", 0.797, 0.6057, 0.9958], ["Si", 0.1163, 0.6669, 0.9971], ["N", 0.3485, 0.101, 0.6777], ["N", 0.6534, 0.5423, 0.4441], ["Si", 0.5633, 0.2719, 0.8596], ["O", 0.4069, 0.0543, 0.7581], ["N", 0.8496, 0.9606, 0.4341], ["Si", 0.6263, 0.8805, 0.4936], ["Si", 0.1314, 0.9449, 0.6058], ["O", 0.9242, 0.578, 0.6562], ["N", 0.9862, 0.1316, 0.4877], ["N", 0.1892, 0.5129, 0.7249], ["Si", 0.2917, 0.4956, 0.6301], ["N", 0.5503, 0.3254, 0.4944], ["O", 0.4583, 0.7316, 0.8874], ["N", 0.3445, 0.4869, 0.9188], ["Si", 0.8476, 0.3801, 0.5519], ["Si", 0.3246, 0.8976, 0.7739], ["Si", 0.0338, 0.8844, 0.7344], ["Si", 0.4166, 0.6894, 0.5385], ["O", 0.5356, 0.9831, 0.8948], ["N", 0.0576, 0.3461, 0.436], ["N", 0.2533, 0.7593, 0.4414], ["N", 0.8219, 0.4403, 0.9685], ["N", 0.727, 0.3558, 0.6485], ["O", 0.7997, 0.975, 0.9093], ["N", 0.3817, 0.762, 0.7423], ["O", 0.1941, 0.5265, 0.5894], ["Si", 0.1789, 0.5499, 0.9225], ["N", 0.0937, 0.7659, 0.699], ["Si", 0.9218, 0.7287, 0.4953], ["N", 0.0516, 0.0275, 0.5688], ["O", 0.7979, 0.1, 0.638], ["N", 0.4945, 0.846, 0.5291], ["Si", 0.2069, 0.8224, 0.4892], ["N", 0.4517, 0.1234, 0.5361], ["Si", 0.6856, 0.3863, 0.9359], ["O", 0.1545, 0.0466, 0.4279], ["Si", 0.0653, 0.2954, 0.4882], ["N", 0.0256, 0.914, 0.9571], ["O", 0.7597, 0.7761, 0.5014], ["Si", 0.6092, 0.189, 0.5254], ["N", 0.4613, 0.5536, 0.5098], ["Si", 0.691, 0.7803, 0.6646], ["N", 0.764, 0.2353, 0.4386], ["Si", 0.7895, 0.8931, 0.7483], ["Si", 0.4627, 0.7145, 0.6361], ["Si", 0.3816, 0.321, 0.9333], ["N", 0.4599, 0.6553, 0.9728], ["O", 0.6064, 0.6262, 0.7824], ["N", 0.9691, 0.3862, 0.518], ["N", 0.6361, 0.9127, 0.7726], ["O", 0.4238, 0.2406, 0.8918], ["Si", 0.388, 0.254, 0.6474], ["N", 0.0812, 0.5253, 0.8818], ["O", 0.0638, 0.0087, 0.6504], ["Si", 0.4383, 0.0073, 0.6405], ["Si", 0.3819, 0.971, 0.5494], ["N", 0.2451, 0.9219, 0.8887], ["O", 0.9778, 0.654, 0.5393], ["N", 0.9459, 0.6538, 0.4449], ["N", 0.43, 0.1373, 0.4414], ["Si", 0.2716, 0.0976, 0.7262], ["N", 0.5552, 0.4297, 0.8406], ["N", 0.5384, 0.8669, 0.6507], ["O", 0.7327, 0.5003, 0.5347], ["O", 0.9879, 0.3384, 0.6834], ["Si", 0.4746, 0.6087, 0.9201], ["Si", 0.8772, 0.8477, 0.9316], ["Si", 0.8992, 0.4155, 0.6478], ["Si", 0.4057, 0.8918, 0.8752], ["N", 0.7197, 0.2478, 0.5646], ["N", 0.4128, 0.9077, 0.82], ["N", 0.6423, 0.0553, 0.9716], ["N", 0.5636, 0.8529, 0.4422], ["O", 0.9175, 0.7405, 0.896], ["N", 0.2562, 0.9911, 0.5068], ["Si", 0.6046, 0.4674, 0.6401], ["Si", 0.2451, 0.6619, 0.7091], ["N", 0.5963, 0.1535, 0.8241], ["N", 0.8223, 0.5686, 0.835], ["N", 0.1307, 0.5075, 0.973], ["N", 0.6891, 0.0494, 0.4997], ["N", 0.5386, 0.3476, 0.9701], ["Si", 0.1193, 0.6628, 0.5673], ["Si", 0.5324, 0.0275, 0.7999], ["O", 0.9225, 0.3995, 0.5981], ["N", 0.0377, 0.8589, 0.4925], ["N", 0.8952, 0.9901, 0.7161], ["N", 0.353, 0.4505, 0.4373], ["Si", 0.1938, 0.8914, 0.936], ["N", 0.0922, 0.7681, 0.6102], ["Si", 0.9397, 0.6011, 0.869], ["N", 0.2449, 0.7233, 0.5329], ["Si", 0.9961, 0.7284, 0.6539], ["O", 0.4459, 0.6673, 0.5881], ["N", 0.5258, 0.1538, 0.6265], ["N", 0.4536, 0.4115, 0.6248], ["Si", 0.6658, 0.5342, 0.822], ["N", 0.2505, 0.2876, 0.4984], ["N", 0.1787, 0.9654, 0.7518], ["Si", 0.6922, 0.2073, 0.6165], ["Si", 0.1471, 0.3686, 0.7021], ["O", 0.6261, 0.5323, 0.918], ["N", 0.6182, 0.6306, 0.6495], ["O", 0.1862, 0.2352, 0.7318], ["Si", 0.3507, 0.142, 0.4911], ["O", 0.1783, 0.7179, 0.9456], ["N", 0.2413, 0.348, 0.6557], ["O", 0.9424, 0.1691, 0.9762], ["O", 0.6943, 0.7665, 0.7176], ["Si", 0.825, 0.0971, 0.4681], ["Si", 0.9006, 0.9988, 0.6619], ["Si", 0.3827, 0.4057, 0.4885], ["O", 0.924, 0.8225, 0.7706], ["Si", 0.6243, 0.4883, 0.4963], ["N", 0.3236, 0.9391, 0.9731], ["Si", 0.5572, 0.7568, 0.7565], ["Si", 0.662, 0.067, 0.9171], ["N", 0.2669, 0.2474, 0.9693], ["Si", 0.0625, 0.012, 0.5187], ["N", 0.3198, 0.9578, 0.6009], ["N", 0.3259, 0.643, 0.6601], ["N", 0.8481, 0.8323, 0.6501], ["N", 0.7675, 0.7689, 0.969], ["N", 0.6832, 0.243, 0.9039]]}, "definitions": "The barrier for holes is the channel's valence edge less the insulator's, and that for electrons is the insulator's conduction edge less the channel's. By our own rule, the glass's valence edge passes over one filled level for every 20 anions, which in oxides usually puts it 0.2 to 0.7 eV under the highest, and with nitrogen can put it further. Its conduction edge passes over up to as many empty levels that are spread over fewer than ten atoms.", "run_times": ["r²SCAN and HSE06 on the channel's crystal in our DFT code (8 atoms): 9 s on 16 vCPUs (AMD EPYC).", "melt, quench and vibrations of the glass with PET-MAD, 6 runs (129 atoms): 2,822 to 3,154 s each on 4 vCPUs (AMD EPYC).", "r²SCAN relaxation of the glass in our DFT code, 5 runs (129 atoms): 83 to 142 s each on 16 vCPUs (AMD EPYC, Intel Xeon).", "levels of the glass in our DFT code, once with HSE06 and twice with dielectric-dependent PBE0, 5 runs (129 atoms): 141 to 441 s each on 16 vCPUs (AMD EPYC, Intel Xeon).", "r²SCAN relaxation of the glass in our DFT code, with no result: 363 s on 16 vCPUs (Intel Xeon).", "melt and quench of the insulator on the channel with PET-MAD, 10 runs (254 atoms): 746 to 1,854 s each on 16 vCPUs (AMD EPYC, Intel Xeon).", "r²SCAN relaxation of the stack in our DFT code, 10 runs (254 atoms): 53 to 211 s each on 16 vCPUs (AMD EPYC, Intel Xeon)."]}